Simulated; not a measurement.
{"formula": "Ca2LaGaO", "space_group": "P4/mmm", "property": "plasma frequency and Fermi velocity", "method": {"name": "r²SCAN", "program": "The DFT code and BoltzTraP2 26.3.1", "known_error": "In our tests on 28 metals, its plasma frequencies missed the measured ones by 13% in the median and were mostly too high, most of all in the magnets Fe and FeSn, at 1.7 and 2.6 times the measured."}, "notes": ["BoltzTraP2 interpolated the bands from 2730 irreducible k-points. The sums over the Fermi surface are at 300 K, without spin–orbit coupling. The plasma frequency is Drude's, unscreened. All electrons are taken to have one mean free path λ, which isn't calculated. Correlations that make electrons heavier are left out."], "caution": "Some of these results are doubtful; see the notes after them.", "values": {"plasma_frequency_eV": 1.18, "rms_fermi_velocity_1e5_m_per_s": 2.76, "resistivity_times_mean_free_path_1e-16_ohm_m2": 113, "lowest_plasma_frequency_eV": 0.77, "highest_plasma_frequency_eV": 1.34, "resistivity_times_mean_free_path_along_best_axis_1e-16_ohm_m2": 96.5, "resistivity_times_mean_free_path_along_worst_axis_1e-16_ohm_m2": 172}, "structure": {"cell": {"a": 4.774, "c": 5.04}, "sites": [["Ca", "2e", 0, 0.5, 0.5], ["La", "1a", 0, 0, 0], ["Ga", "1c", 0.5, 0.5, 0], ["O", "1b", 0, 0, 0.5]], "relaxed_in": "r²SCAN", "starting_structure": "a calculated one from the Alexandria database"}, "ground_state": {"method": "r²SCAN", "program": "dft", "energy_above_hull_meV_per_atom": 57, "magnetic_order": "none"}, "notes_on_the_results": {"notes": ["The plasma frequency is 1.34 eV in the ab plane and 0.77 along c, with a root mean square of 1.18. On their own k-mesh, these sums have 0.16 states per eV and atom at the Fermi level.", "The resistivity times λ is 96.5 × 10⁻¹⁶ Ω m² in the ab plane and 172 along c, with a harmonic mean of 113.", "In this method it has few carriers, whose number rests on a slight overlap of the bands, so these figures are only rough.", "The remaining notes are on the crystal's structure and ground state.", "The ground state's bands, in r²SCAN, touch or overlap only slightly, and that functional can close a real gap."]}, "run_times": {"this_property": ["r²SCAN single point with band energies, 6 runs (5 atoms, 360 k-points): from 9 s (bands at 320 k-points) to 20 s (bands at 180 k-points) on 4 vCPUs, summing to 73 s.", "r²SCAN single point with band energies, 3 runs (5 atoms, 360 k-points): from 6 s (bands at 420 k-points) to 17 s (bands at 2,730 k-points) on 16 vCPUs (AMD EPYC), summing to 34 s.", "BoltzTraP2, band interpolation and Boltzmann transport, 5 runs (5 atoms): from 3 s (4 bands, 70 irreducible k-points) to 49 s (5 bands, 2,730 irreducible k-points) on 4 vCPUs (Intel Xeon), summing to 67 s.", "Together these used 18 vCPU-minutes."]}}